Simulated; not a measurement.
{"material": "amorphous SiO₂/largely crystalline HfO₂ with an oxide layer of 75% Be and 25% Mg", "family": "dipole layers between amorphous silica and largely crystalline hafnia", "design": {"dopant": "Be", "codopant": "Mg", "share": 25}, "added_cations_1e14_per_cm2": {"Be": 5.44, "Mg": 1.81}, "method": "Learned potentials made this structure. NEP89 quenched the two films, and PET-MAD relaxed them, and then, with every mass set to 25 u, melted the middle of the stack at 5000 K, held it at 3200 K for 4.5 ps, cooled it to 1400 K in 9 ps and then to 100 K, and relaxed it. r²SCAN at 500 eV (PAW, Γ point, dipole correction) then relaxed it for up to 12 steps, towards 0.12 eV/Å. Atoms tagged 0 stayed where the potentials put them, and those tagged 2 moved as one body. The undoped stacks' and crystalline oxides' values were calculated beforehand in the DFT code, with the same PAW files. A threshold shift is the vacuum step of a blank, which is the same stack with a layer of HfO₂, less this stack's.", "check_against_measurements": "This method missed its check: for six elements, differences between mean shifts were 0.32 V off, where 0.25 was allowed and predicting no change gives 0.44. That supports a large change's direction, and not its size. The other quantities are unchecked. No measured shift was compared for Be.", "limits": "There is no silicon channel, gate metal or fixed charge, and the layer was put at the interface by hand. The potentials have no explicit long-range electrostatics. PET-MAD's energies favour large dipoles more than r²SCAN's do, so it probably exaggerates differences between layers. The slab's free faces can set its gap. The melt's height is fixed by an assumed volume for each oxide, which the added thickness mostly repeats.", "note": "This is one small glass. Its step scatters from glass to glass by 0.6 to 1.2 V, depending on the layer, so only the mean of many is a prediction. A state's shares are as the DFT code divides it among the atoms, and another division would give other shares.", "zero_of_the_shifts": "The blank only adds HfO₂ to HfO₂, which should shift nothing, yet its vacuum step lies 0.26 ± 0.05 V from that of the stack with no layer, for an unknown cause. So the zero of these shifts is unsure by about that much, and those from the blank were mostly more negative than the measured ones.", "threshold_shift_of_all_cells_V": {"mean": 0.016, "standard_error": 0.08, "cells": 127, "mean_from_the_stack_with_no_layer": 0.277}, "r2SCAN": {"vacuum_step_hafnia_less_silica_eV": -0.695, "slab_gap_eV": 4.36, "highest_filled_state_shares": {"O": 0.96, "Si": 0.0, "Hf": 0.04, "Be": 0.0, "Mg": 0.0}, "lowest_empty_state_shares": {"O": 0.37, "Si": 0.04, "Hf": 0.56, "Be": 0.01, "Mg": 0.01}, "threshold_shift_V": -0.27, "largest_force_left_eV_per_angstrom": 0.635, "dopants": {"Be": {"effective_coordination_number": 3.19, "oxygen_bond_angstrom": 1.568, "share_of_its_oxygens_on_Si": 0.62, "share_of_its_oxygens_on_Hf": 0.56}, "Mg": {"effective_coordination_number": 4.47, "oxygen_bond_angstrom": 2.032, "share_of_its_oxygens_on_Si": 0.56, "share_of_its_oxygens_on_Hf": 0.78}}, "Si_O_Si_bridges": 38, "oxygens_on_one_Si": 20, "O_O_bonds": 0}, "HSE06_on_that_structure": {"vacuum_step_hafnia_less_silica_eV": -0.765, "slab_gap_eV": 5.468}, "structure_from_the_learned_potentials": {"cell_angstrom": [10.5, 10.5, 27.0], "elements": "O Si Si Si O O O Si O O O O O O O Si O O Si Si O O Si O O Si O O Si O Si O Si O Si O O O Si O O O O O Si Si O O O Si O O O O Si O O Si O O O O O Si O Si O Si Si Si O O O O Hf O O O Hf Hf O Hf O Hf Hf O O Hf O O O O Hf O O O O Hf Hf O O O Hf O O Hf O O O O Hf O Hf Hf O O Hf Hf Hf O O O O O O O O O Hf O O Hf Hf Hf Hf O O O O Hf O O O O Be O O Be Be Mg Be Be O Mg O O O O Be O", "tags": "0001010110010101001110110111000101111000000100001001010101111010110001011212121111122222121211121222222211212221121212112122121111212212112221111111111111111111", "positions_angstrom": [[7.743, 0.365, 5.334], [9.655, 6.299, 7.953], [7.18, 1.645, 6.209], [9.42, 5.962, 10.846], [1.966, 5.513, 5.536], [2.759, 4.059, 9.444], [10.245, 7.582, 7.168], [2.264, 9.16, 10.086], [3.493, 0.481, 12.466], [6.762, 8.245, 5.14], [7.498, 1.3, 7.787], [7.35, 10.328, 9.905], [8.402, 5.485, 7.302], [8.335, 4.997, 11.453], [0.429, 5.288, 7.874], [7.954, 1.111, 10.752], [3.124, 0.401, 6.561], [3.268, 7.054, 7.298], [0.647, 7.636, 12.195], [2.658, 3.284, 10.836], [6.503, 7.218, 11.643], [9.973, 4.476, 5.583], [5.245, 6.314, 11.052], [4.034, 6.784, 12.05], [5.882, 6.712, 7.127], [9.043, 1.127, 13.64], [0.326, 5.209, 10.696], [6.885, 2.303, 10.787], [1.796, 0.036, 7.43], [5.55, 1.588, 6.01], [4.544, 6.226, 7.885], [3.639, 1.477, 16.77], [3.195, 3.532, 7.977], [9.112, 6.665, 9.409], [2.478, 1.816, 15.713], [8.134, 0.602, 12.334], [1.064, 2.333, 16.248], [1.057, 1.199, 8.325], [6.973, 10.341, 8.336], [4.412, 6.795, 5.0], [4.245, 4.676, 7.503], [9.366, 8.758, 5.148], [4.045, 2.17, 8.086], [4.126, 2.602, 11.086], [7.913, 9.271, 5.729], [8.308, 4.665, 5.905], [7.144, 5.593, 5.101], [2.264, 9.379, 8.476], [1.199, 10.347, 10.669], [2.872, 6.86, 5.721], [5.365, 10.351, 7.978], [4.805, 6.438, 9.501], [7.734, 9.245, 7.378], [3.753, 9.253, 10.621], [6.051, 6.814, 5.515], [9.485, 1.357, 10.161], [7.751, 3.126, 5.879], [6.525, 8.158, 13.011], [1.325, 6.318, 12.909], [5.755, 9.558, 12.595], [2.336, 4.198, 12.123], [1.903, 3.441, 6.965], [0.033, 1.385, 13.086], [0.908, 4.65, 6.442], [1.423, 2.265, 10.746], [4.021, 6.911, 13.69], [0.64, 10.018, 6.459], [0.274, 8.526, 5.968], [4.538, 0.976, 7.128], [0.573, 1.195, 9.895], [1.712, 7.989, 5.33], [8.994, 0.136, 14.897], [6.955, 4.59, 13.761], [2.186, 5.754, 20.178], [10.368, 2.161, 17.831], [10.159, 2.259, 19.972], [8.812, 2.963, 16.679], [2.187, 9.254, 20.181], [4.849, 2.604, 17.918], [5.075, 5.759, 17.85], [5.779, 5.551, 15.999], [1.785, 5.614, 17.807], [0.712, 9.06, 16.13], [3.652, 9.253, 21.579], [6.317, 0.51, 20.477], [7.432, 2.261, 20.179], [4.904, 5.759, 19.995], [6.317, 7.508, 20.477], [0.573, 8.914, 13.209], [4.947, 0.507, 21.951], [0.872, 0.442, 18.345], [7.763, 4.01, 21.996], [10.146, 9.283, 17.818], [6.136, 4.072, 18.421], [3.404, 6.844, 17.408], [7.429, 9.26, 20.182], [5.541, 7.39, 14.113], [3.652, 2.253, 21.579], [8.909, 2.258, 21.56], [10.201, 7.509, 21.926], [7.761, 0.511, 21.994], [10.158, 5.758, 19.972], [3.651, 5.753, 21.577], [4.904, 9.259, 19.996], [0.972, 7.508, 18.271], [1.717, 4.661, 14.302], [2.504, 7.503, 21.995], [3.017, 3.082, 14.77], [2.504, 4.003, 21.995], [4.948, 7.505, 21.952], [1.072, 0.503, 20.46], [3.023, 7.964, 14.356], [2.616, 8.358, 16.298], [1.072, 4.003, 20.457], [6.162, 0.101, 15.476], [2.504, 0.503, 22.0], [5.252, 3.943, 14.666], [8.909, 5.757, 21.559], [8.638, 4.146, 15.019], [3.53, 4.259, 17.77], [10.203, 4.005, 21.928], [8.944, 0.549, 17.691], [10.2, 0.508, 21.927], [4.948, 4.007, 21.953], [6.387, 7.281, 17.959], [4.905, 2.26, 19.996], [6.033, 0.859, 17.9], [8.645, 8.485, 16.682], [7.151, 7.28, 16.044], [4.066, 9.435, 16.738], [2.187, 2.252, 20.181], [1.564, 0.162, 13.047], [1.072, 7.504, 20.457], [8.908, 9.258, 21.559], [7.551, 1.225, 16.404], [7.431, 5.759, 20.18], [3.775, 5.4, 14.208], [0.804, 3.956, 18.374], [7.762, 7.508, 21.994], [6.317, 4.009, 20.478], [10.157, 9.258, 19.972], [9.628, 7.275, 11.839], [10.342, 4.126, 14.113], [7.808, 8.219, 13.98], [7.118, 4.828, 12.24], [1.405, 5.727, 15.897], [5.72, 4.753, 11.375], [4.394, 9.835, 11.836], [4.204, 1.831, 12.446], [9.589, 8.792, 14.871], [1.362, 5.304, 11.706], [5.653, 3.168, 11.061], [2.22, 0.49, 14.815], [6.323, 0.697, 13.639], [8.497, 5.932, 15.791], [5.294, 2.346, 13.325], [8.013, 2.228, 14.266], [1.533, 7.906, 10.838], [5.076, 0.058, 16.669], [5.978, 2.816, 16.114]]}, "structure_after_r2SCAN": {"cell_angstrom": [10.5, 10.5, 27.0], "elements": "O Si Si Si O O O Si O O O O O O O Si O O Si Si O O Si O O Si O O Si O Si O Si O Si O O O Si O O O O O Si Si O O O Si O O O O Si O O Si O O O O O Si O Si O Si Si Si O O O O Hf O O O Hf Hf O Hf O Hf Hf O O Hf O O O O Hf O O O O Hf Hf O O O Hf O O Hf O O O O Hf O Hf Hf O O Hf Hf Hf O O O O O O O O O Hf O O Hf Hf Hf Hf O O O O Hf O O O O Be O O Be Be Mg Be Be O Mg O O O O Be O", "tags": "0001010110010101001110110111000101111000000100001001010101111010110001011212121111122222121211121222222211212221121212112122121111212212112221111111111111111111", "positions_angstrom": [[7.743, 0.365, 5.334], [9.655, 6.299, 7.953], [7.18, 1.645, 6.209], [9.404, 5.918, 10.764], [1.966, 5.513, 5.536], [2.795, 4.052, 9.449], [10.245, 7.582, 7.168], [2.191, 9.165, 10.086], [3.564, 0.505, 12.642], [6.762, 8.245, 5.14], [7.498, 1.3, 7.787], [7.384, 10.283, 9.886], [8.402, 5.485, 7.302], [8.274, 4.896, 11.133], [0.429, 5.288, 7.874], [7.966, 1.102, 10.691], [3.124, 0.401, 6.561], [3.268, 7.054, 7.298], [0.594, 7.557, 12.135], [2.641, 3.27, 10.834], [6.465, 7.188, 11.571], [9.973, 4.476, 5.583], [5.193, 6.262, 11.04], [3.962, 6.749, 11.996], [5.882, 6.712, 7.127], [9.188, 1.168, 13.508], [0.327, 5.204, 10.647], [6.844, 2.223, 10.769], [1.796, 0.036, 7.43], [5.55, 1.588, 6.01], [4.544, 6.226, 7.885], [3.756, 1.679, 16.54], [3.195, 3.532, 7.977], [9.144, 6.742, 9.385], [2.65, 1.816, 15.418], [8.256, 0.586, 12.257], [1.356, 2.74, 15.784], [1.057, 1.199, 8.325], [6.973, 10.341, 8.336], [4.412, 6.795, 5.0], [4.245, 4.676, 7.503], [9.366, 8.758, 5.148], [4.045, 2.17, 8.086], [4.019, 2.54, 11.228], [7.913, 9.271, 5.729], [8.308, 4.665, 5.905], [7.144, 5.593, 5.101], [2.264, 9.379, 8.476], [1.182, 10.387, 10.671], [2.872, 6.86, 5.721], [5.365, 10.351, 7.978], [4.785, 6.433, 9.488], [7.734, 9.245, 7.378], [3.629, 9.29, 10.732], [6.051, 6.814, 5.515], [9.468, 1.38, 10.076], [7.751, 3.126, 5.879], [6.471, 8.179, 12.894], [1.348, 6.323, 12.871], [5.791, 9.601, 12.454], [2.309, 4.226, 12.089], [1.903, 3.441, 6.965], [0.218, 1.344, 13.028], [0.908, 4.65, 6.442], [1.347, 2.343, 10.694], [3.933, 6.918, 13.627], [0.64, 10.018, 6.459], [0.274, 8.526, 5.968], [4.538, 0.976, 7.128], [0.559, 1.224, 9.884], [1.712, 7.989, 5.33], [9.102, 0.189, 14.775], [7.133, 4.701, 13.572], [2.414, 5.898, 19.877], [10.61, 2.337, 17.536], [10.387, 2.403, 19.671], [9.035, 3.1, 16.443], [2.414, 9.399, 19.88], [5.029, 2.74, 17.654], [5.216, 5.886, 17.588], [6.03, 5.624, 15.776], [1.961, 5.758, 17.51], [0.717, 9.082, 15.899], [3.88, 9.397, 21.278], [6.544, 0.654, 20.176], [7.66, 2.406, 19.878], [5.132, 5.904, 19.693], [6.544, 7.652, 20.176], [0.497, 8.87, 13.1], [5.175, 0.651, 21.65], [1.104, 0.619, 17.97], [7.99, 4.154, 21.694], [10.226, 9.461, 17.559], [6.313, 4.207, 18.125], [3.566, 6.931, 16.964], [7.657, 9.404, 19.881], [5.469, 7.433, 13.987], [3.88, 2.397, 21.278], [9.137, 2.403, 21.258], [10.429, 7.653, 21.625], [7.989, 0.655, 21.693], [10.385, 5.902, 19.67], [3.879, 5.898, 21.275], [5.132, 9.403, 19.694], [1.276, 7.698, 17.974], [1.747, 4.424, 14.229], [2.732, 7.647, 21.694], [3.233, 2.731, 14.114], [2.732, 4.148, 21.693], [5.175, 7.649, 21.651], [1.3, 0.648, 20.158], [2.988, 8.064, 14.241], [2.706, 8.606, 16.196], [1.3, 4.148, 20.156], [6.342, 0.212, 15.278], [2.732, 0.647, 21.698], [5.454, 4.102, 14.444], [9.137, 5.902, 21.258], [8.772, 4.308, 14.813], [3.713, 4.382, 17.466], [10.43, 4.149, 21.626], [9.138, 0.736, 17.482], [10.428, 0.652, 21.626], [5.175, 4.151, 21.652], [6.502, 7.409, 17.746], [5.133, 2.404, 19.695], [6.226, 0.972, 17.677], [8.685, 8.638, 16.545], [7.289, 7.376, 15.832], [4.242, 9.598, 16.59], [2.415, 2.396, 19.88], [1.648, 0.005, 13.05], [1.299, 7.649, 20.156], [9.136, 9.402, 21.258], [7.742, 1.344, 16.166], [7.659, 5.903, 19.879], [3.769, 5.39, 14.208], [1.044, 4.059, 18.093], [7.99, 7.652, 21.692], [6.544, 4.153, 20.176], [10.385, 9.402, 19.671], [9.562, 7.142, 11.867], [10.37, 4.17, 13.775], [7.759, 8.285, 13.865], [7.134, 4.831, 12.03], [1.386, 5.648, 15.689], [5.648, 4.722, 11.432], [4.383, 9.933, 11.847], [4.015, 2.026, 12.795], [9.622, 8.788, 14.69], [1.312, 5.3, 11.706], [5.611, 2.965, 11.406], [2.19, 0.352, 14.901], [6.442, 0.738, 13.416], [8.749, 6.14, 15.517], [5.532, 2.469, 13.056], [8.198, 2.318, 14.095], [1.406, 7.904, 10.747], [5.373, 0.086, 16.52], [6.146, 2.92, 15.844]]}, "run_times": ["melt and quench of 2 cells with the learned potential PET-MAD, 64 runs (160 atoms): 1,995 to 9,053 s each on 4 vCPUs (AMD EPYC, Intel Xeon).", "r²SCAN relaxation, 128 runs (160 atoms): 138 to 1,126 s each on 16 vCPUs (AMD EPYC, Intel Xeon).", "HSE06 single point, 4 runs (160 atoms): 583 to 738 s each on 16 vCPUs (Intel Xeon)."]}